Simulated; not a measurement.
{"formula": "Ba3SiO5", "space_group": "I4/mcm", "property": "lattice thermal conductivity", "of": {"temperature_K": 600}, "method": {"name": "the phonons' Boltzmann equation with three-phonon, four-phonon and isotope scattering, and wave-like tunnelling between branches, on forces from r²SCAN", "program": "The DFT code, phono3py 4.13 and FourPhonon 1.3, with our own scripts for the force constants", "known_error": "In our tests near 300 K, some in PBEsol, crystals that were too anharmonic for this method or had imaginary modes came out at 0.3 to 4 times the measured value."}, "notes": ["Wavevectors q are in the reciprocal axes of the conventional cell.", "The remaining notes are on the crystal's structure and ground state.", "The gap in r²SCAN is typically 20 to 30% too narrow, by our tests."], "caution": "Some of these results are doubtful; see the notes after them.", "structure": {"cell": {"a": 7.299, "c": 11.274}, "sites": [["Ba", "4a", 0, 0, 0.25], ["Ba", "8h", 0.1825, 0.6825, 0], ["Si", "4b", 0, 0.5, 0.25], ["O", "4c", 0, 0, 0], ["O", "16l", 0.1272, 0.6272, 0.3373]], "relaxed_in": "r²SCAN", "starting_structure": "a measured one from the Crystallography Open Database"}, "values": {"conductivity_W_per_m_K": null}, "ground_state": {"method": "r²SCAN", "program": "dft", "energy_above_hull_meV_per_atom": 0, "magnetic_order": "none"}, "notes_on_the_results": {"notes": ["The conductivity isn't settled, since the calculation gives its phonons a mean width of 16.4% of their frequencies, counting none as over 100%, which is too wide for the method, whose limit is 8%. That width may be the method's error, since the crystal has stiff bonds, with phonons up to 953 cm⁻¹, and where such bonds swing, as in a molecular ion, this method can overstate four-phonon scattering. Without four-phonon scattering, whose calculated rates are unsure once they are so high, the mean width would be 6.7%. The fitted force constants give no imaginary phonon.", "The solution itself came to 0.90 W/(m K), as a mean over directions. That and the figures below may be far off, and count as no values. In our tests, crystals that were too anharmonic mostly came out at 0.4 to 0.9 times their measured conductivities, but CuI at 4 times. The force constants were fitted to the forces in 66 randomly displaced supercells, with Born charges found by perturbation theory with r²SCAN.", "By direction, the solution came to 0.91 W/(m K) in the plane of a and b, and 0.87 along c.", "The heat capacity is 2.31 MJ/(m³ K). In displacements as large as classical thermal motion's, the cubic forces are 23% of the harmonic ones. The strongest bonds set that figure, which says little of a loosely held atom. Over all the modes, most of which carry little heat, the phonons' widths are on average 16.4% of their frequencies, and would be 6.7% without four-phonon scattering. Four-phonon collisions make 36% of the scattering of those that carry the heat.", "Half of the heat is carried by phonons below 98 cm⁻¹, and nine tenths below 382, in a spectrum that reaches 953 and whose widest gap runs from 521 to 820. Half is carried by free paths of over 0.80 nm, in modes that hold 4.9% of the heat capacity. Half is carried by phonons that are faster than 2.3 km/s, and half by those that live longer than 0.50 ps. These medians follow whichever modes still carry the heat, so more scattering can raise them.", "By frequency, in steps of 50 cm⁻¹ from zero, the shares of the heat are 37, 13, 7, 6, 6, 9, 8, 6, 0 and 3%, with 5% above 500. By branch, counted from the lowest at each wavevector, the first 6 carry 20, 14, 7, 1, 2 and 2%, and the other 48 together 54%.", "These are the 8 modes with the largest shares of the heat on this mesh of 490 wavevectors, each with its number of equivalent wavevectors, its frequency, speed and lifetime, and their joint share: branch 1 at q = (1/7, 0, 0), ×4, 17 cm⁻¹, 2.6 km/s, 12 ps, 4.1%; branch 2 at q = (1/7, 0, 1/5), ×8, 25 cm⁻¹, 2.7 km/s, 5.0 ps, 3.1%; branch 3 at q = (0, 0, 1/5), ×2, 29 cm⁻¹, 4.8 km/s, 5.2 ps, 2.7%; branch 1 at q = (1/7, 0, 1/5), ×8, 20 cm⁻¹, 2.1 km/s, 6.3 ps, 2.4%; branch 2 at q = (1/7, 0, 0), ×4, 19 cm⁻¹, 2.8 km/s, 4.9 ps, 2.0%; branch 1 at q = (1/7, 1/7, 1/5), ×8, 26 cm⁻¹, 2.3 km/s, 3.8 ps, 1.5%; branch 1 at q = (0, 0, 1/5), ×2, 18 cm⁻¹, 3.0 km/s, 6.7 ps, 1.3%; branch 2 at q = (0, 0, 1/5), ×2, 18 cm⁻¹, 3.0 km/s, 6.7 ps, 1.3%. The modes nearest Γ also stand for the longer waves that the mesh misses, so their shares, and those of the lowest frequencies, depend on the mesh. The four-phonon rates are sampled at random, so the lifetime and share of a mode that is scattered mostly that way can be far off.", "It would be 41% higher without four-phonon scattering, the same with one isotope of each element, and the same by relaxation times, which treat every collision as resisting the flow. Tunnelling between modes gives 53% of it, or 0.48 W/(m K), which is left out of the shares of the heat above. Tunnelling isn't calculated again for any figure in grains, with one isotope or without four-phonon scattering. Our own correction for the longest sound waves, which phono3py's mesh samples poorly, gives 4% of the conductivity. In grains of 100 nm, whose walls scatter every phonon, it is 0.88 W/(m K), or 98% as much.", "At 600 K its phonons are strongly damped. Heat then also shifts their frequencies, which is left out, and can change the value by a third or more. The widths and the four-phonon share may be too high, and the conductivity too low, since the crystal has stiff bonds, with phonons up to 953 cm⁻¹, and where such bonds swing, as in a molecular ion, this method can overstate four-phonon scattering.", "A separate calculation of its harmonic spectrum, by frozen waves, found no imaginary mode at its own wavevectors."]}, "run_times": {"this_property": ["Drawing of randomly displaced supercells: 2 s on 4 vCPUs (AMD EPYC).", "r²SCAN single point, 48 runs: from 9 s (54 atoms, 9 k-points) to 51 s (90 atoms, 9 k-points) on 16 vCPUs, summing to 16 min.", "r²SCAN single point, 22 runs: from 14 s (54 atoms, 4 k-points) to 56 s (72 atoms, 2 k-points) on 4 vCPUs, summing to 11 min.", "r²SCAN DFPT permittivity and Born charges with their ground state (18 atoms, 32 k-points, 64-point k-mesh for the field's response in a reduced basis): 61 s on 16 vCPUs (AMD EPYC).", "phono3py and FourPhonon, phonon Boltzmann transport with three-phonon scattering and randomly sampled four-phonon processes, after a fit of force constants to given forces (18 atoms, 490 three-phonon q-points): 3.6 min on 16 vCPUs (AMD EPYC).", "Together these used 6.2 vCPU-hours."]}}